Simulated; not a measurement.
{"formula": "Ba2InNbO6", "space_group": "Fm-3m", "property": "infrared spectrum", "method": {"name": "r²SCAN, from the harmonic vibrations at Γ and the Born charges", "program": "dft", "known_error": "In our tests of r²SCAN on 200 measured infrared and Raman lines of 41 crystals, half of the frequencies were within 1.6% and nine in ten within 7%, soft ones worst, but no intensity was compared with a measurement."}, "notes": ["By symmetry, the optical modes are A1g + Eg + 2T2g, seen in Raman spectra alone; 4T1u, seen in infrared spectra alone; and T1g + T2u, seen in neither.", "The lines are at their harmonic, transverse frequencies. Stability away from Γ wasn't calculated. Intensities are areas, averaged over directions and for a mole of the formula as it's written. A relative one has the largest as 100, and is null where symmetry forbids the line. Only the main shares of the kinetic energy are given. A line with no motion named may still stretch bonds.", "The remaining notes are on the crystal's structure and ground state.", "In a wide-gap oxide of Ti, V, Nb, Ta, Mo or W, the gap in r²SCAN is typically 0 to 15% below the measured edge of absorption, by our tests."], "caution": "Some of these results are doubtful; see the notes after them.", "values": {"infrared_active_lines": 4, "strongest_line_cm-1": 560, "its_intensity_km_per_mol": 4287, "total_intensity_km_per_mol": 11663, "highest_polar_longitudinal_frequency_cm-1": 712, "lines": [{"frequency_cm-1": 65, "symmetry": "T1g", "relative_intensity": null, "raman_active": false, "kinetic_energy": "O 100%"}, {"frequency_cm-1": 108, "symmetry": "T2g", "relative_intensity": null, "raman_active": true, "kinetic_energy": "Ba 100%"}, {"frequency_cm-1": 118, "symmetry": "T1u", "relative_intensity": 27, "raman_active": false, "kinetic_energy": "Ba 52%, O 23%"}, {"frequency_cm-1": 213, "symmetry": "T1u", "relative_intensity": 93, "raman_active": false, "kinetic_energy": "In 54%, O 45%"}, {"frequency_cm-1": 226, "symmetry": "T2u", "relative_intensity": null, "raman_active": false, "kinetic_energy": "O 100%"}, {"frequency_cm-1": 304, "symmetry": "T1u", "relative_intensity": 52, "raman_active": false, "kinetic_energy": "Nb 70%, O 18%"}, {"frequency_cm-1": 383, "symmetry": "T2g", "relative_intensity": null, "raman_active": true, "kinetic_energy": "O 100%"}, {"frequency_cm-1": 519, "symmetry": "Eg", "relative_intensity": null, "raman_active": true, "kinetic_energy": "O 100%", "motion": "stretches Nb–O"}, {"frequency_cm-1": 560, "symmetry": "T1u", "relative_intensity": 100, "raman_active": false, "kinetic_energy": "O 97%", "motion": "stretches Nb–O"}, {"frequency_cm-1": 797, "symmetry": "A1g", "relative_intensity": null, "raman_active": true, "kinetic_energy": "O 100%", "motion": "stretches Nb–O"}]}, "structure": {"cell": {"a": 8.307}, "sites": [["Ba", "8c", 0.25, 0.25, 0.25], ["In", "4a", 0, 0, 0], ["Nb", "4b", 0.5, 0.5, 0.5], ["O", "24e", 0.2603, 0, 0]], "relaxed_in": "r²SCAN", "starting_structure": "a calculated one from the Materials Project"}, "ground_state": {"method": "r²SCAN", "program": "dft", "energy_above_hull_meV_per_atom": 0, "magnetic_order": "none"}, "notes_on_the_results": {"notes": ["The second strongest line, at 213 cm⁻¹, is 93% as strong as the strongest, so a small error could make them change places.", "The Born charges, as means over directions and each element's atoms, are 2.76 for Ba, 4.22 for In, 6.66 for Nb and −2.73 for O. A flat surface's strongest phonon polariton, at which the permittivity is −1, lies at 679 cm⁻¹."]}, "run_times": {"this_property": ["r²SCAN DFPT Γ-point phonons, permittivity and Born charges with their ground state (10 atoms, 4×4×4 k-mesh, 4×4×4 k-mesh for the density and further k-points of its own for the field's response): 39 s on 4 vCPUs (AMD EPYC)."]}}